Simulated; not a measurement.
{"formula": "MgAu4Zn2Al", "space_group": "R-3m", "property": "Mössbauer parameters", "of": {"nucleus": "197Au"}, "method": {"name": "r²SCAN", "program": "dft", "known_error": "Those of linear gold(I) were 11 to 38% too small, and those of square-planar gold(III) up to 1.9 mm/s off, most of all where the measured one is near zero."}, "notes": ["Spin–orbit coupling is left out, which can move the gradients at and beside Au. In our tests it moved some heavy elements' by next to nothing, and Bi's in Bi₂Se₃ by over half.", "The line was fitted to shifts from −1.47 to +2.45 mm/s, so one outside that range may be further off."], "caution": "Some of these results are doubtful; see the notes after them.", "values": {"sites": {"Au1": {"isomer_shift_mm_per_s": null, "quadrupole_splitting_mm_per_s": 0.07, "Vzz_1e21_V_per_m2": 0.65, "asymmetry": 0, "Vzz_axis": "along c (along its bonds to Mg and Zn)"}, "Au2": {"isomer_shift_mm_per_s": null, "quadrupole_splitting_mm_per_s": 0.1}}}, "structure": {"cell": {"a": 4.5, "c": 22.091}, "sites": [["Mg", "3a", 0, 0, 0], ["Au", "6c", 0, 0, 0.1293], ["Au", "6c", 0, 0, 0.3804], ["Zn", "6c", 0, 0, 0.2549], ["Al", "3b", 0, 0, 0.5]], "relaxed_in": "r²SCAN", "starting_structure": "a calculated one from the Alexandria database"}, "ground_state": {"method": "r²SCAN", "program": "dft", "energy_above_hull_meV_per_atom": 27, "magnetic_order": "none"}, "notes_on_the_results": {"notes": ["The parameters are for atoms at rest. Velocities are for the γ ray of 77.3 keV. The splitting has the sign of eQVzz, for the ground level's tabulated quadrupole moment Q of +547 mb (Stone, IAEA, INDC(NDS)-0833, 2021). A site's number counts its element's sites in the structure's order.", "At Au1 the isomer shift comes out as +2.32 mm/s.", "At Au2 the isomer shift comes out as +3.41 mm/s.", "At Au2, a coarser mesh of k-points changes the quadrupole splitting by 0.03 mm/s.", "So its gradient, in 10²¹ V/m², isn't given as a value: Vzz = +0.93 along c (along its bonds to Al and Zn) and η = 0.", "By Löwdin's projections in the DFT code, Au1's d orbitals hold 9.72 electrons, and dxy + dx²−y² − (dxz + dyz)/2 − dz² is −0.04, with z along the axis of Vzz; Au2's d orbitals hold 9.77 electrons, and dxy + dx²−y² − (dxz + dyz)/2 − dz² is +0.04, with z along the axis of Vzz. These counts move charge from anions to cations, so they compare only between sites with like neighbours, and to about 0.03 electron. A positive imbalance makes Vzz more positive, but uneven p orbitals, which aren't counted, often outweigh it.", "The isomer shift is against a source in Pt, from the density at the nucleus by a straight line that is fitted to the measured shifts of 12 sites. It misses those by nearly a fifth of their range, so the shift isn't given as a value."]}, "run_times": {"this_property": ["r²SCAN single point with electric field gradients (8 atoms, 2,916 k-points): 37 s on 4 vCPUs (Intel Xeon).", "r²SCAN single point with electric field gradients on a coarser k-mesh as a check (8 atoms, 1,372 k-points): 18 s on 4 vCPUs (Intel Xeon).", "r²SCAN single point (8 atoms, 864 k-points): 23 s on 4 vCPUs (AMD EPYC).", "Together these used 5.2 vCPU-minutes."]}}